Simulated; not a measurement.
{"formula": "HfPdCuSi2", "space_group": "I-4m2", "property": "electric field gradients and quadrupole couplings", "method": {"name": "r²SCAN", "program": "dft", "known_error": "In our tests on 74 crystals, 83 quadrupole couplings of various elements lay typically 10% from the measured ones, and within 25% four times in five, though small ones can be far off."}, "notes": ["The gradients are for atoms at rest. Vzz is the tensor's principal value of largest size. A coupling is the size of eQVzz/h, for the isotope's tabulated quadrupole moment Q (Stone, IAEA, INDC(NDS)-0833, 2021).", "Spin–orbit coupling is left out, which can move the gradients at and beside Hf. In our tests it moved some heavy elements' by next to nothing, and Bi's in Bi₂Se₃ by over half."], "caution": "Some of these results are doubtful; see the notes after them.", "values": {"sites": {"Hf": {"Vzz_1e21_V_per_m2": 6.13, "asymmetry": 0.0, "isotope": "177Hf", "quadrupole_coupling_size_MHz": 499, "highest_NQR_line_MHz": 107}, "Pd": {"Vzz_1e21_V_per_m2": null}, "Cu": {"Vzz_1e21_V_per_m2": 1.64, "asymmetry": 0.0, "Vzz_axis": "along c", "isotope": "63Cu", "quadrupole_coupling_size_MHz": 8.72, "highest_NQR_line_MHz": 4.36}, "Si": {"Vzz_1e21_V_per_m2": 0.49, "asymmetry": 1.0}}}, "structure": {"cell": {"a": 3.778, "c": 10.363}, "sites": [["Hf", "2a", 0, 0, 0], ["Pd", "2c", 0, 0.5, 0.25], ["Cu", "2d", 0, 0.5, 0.75], ["Si", "4e", 0, 0, 0.3906]], "relaxed_in": "r²SCAN", "starting_structure": "a calculated one, made by putting other elements into a structure from the Materials Project or the Crystallography Open Database and relaxing it with the learned potential PET-OMat"}, "ground_state": {"method": "r²SCAN", "program": "dft", "energy_above_hull_meV_per_atom": 10, "magnetic_order": "none"}, "notes_on_the_results": {"notes": ["In 10²¹ V/m², Vzz comes out as −0.26 (asymmetry 0.00) at Pd. That isn't given as a value, since it changes much with the k-points.", "By Löwdin's projections, Cu's d orbitals hold 9.71 electrons, and dxy + dx²−y² − (dxz + dyz)/2 − dz² is +0.02, with z along the axis of Vzz. These counts move charge from anions to cations, so they compare only between sites with like neighbours, and to about 0.03 electron. A positive imbalance makes Vzz more positive, but uneven p orbitals, which aren't counted, often outweigh it.", "At Hf and Si, a coarser mesh of k-points may change the gradient by up to a quarter, or by 0.04 × 10²¹ V/m² where it is small.", "Where the asymmetry is near 1, Vzz's sign and axis say little."]}, "run_times": {"this_property": ["r²SCAN single point with electric field gradients, 2 runs (5 atoms): 33 s (2,700 k-points) and 55 s (5,400 k-points) on 4 vCPUs (AMD EPYC).", "r²SCAN single point (5 atoms, 1,200 k-points): 20 s on 4 vCPUs (AMD EPYC).", "Together these used 7.2 vCPU-minutes."]}}